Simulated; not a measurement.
{"formula": "LuPd3", "space_group": "Pm-3m", "property": "relaxed structure and ground state", "method": {"name": "r²SCAN", "program": "ABINIT 10.8.3", "in_general": "The crystal is relaxed with density functional theory in ABINIT, a plane-wave PAW code, using r²SCAN, a meta-GGA functional, with spin. DFT starts from a learned potential's guess (PET-MAD or PET-OMat) where that lies near the starting structure, and from the starting structure too where the guess goes far. A few collinear magnetic orders are tried wherever a moment survives, and the relaxation keeps the starting symmetry unless such an order lowers it. All this is at 0 K, for perfectly ordered crystals, without zero-point energy, spin–orbit coupling, a Hubbard U or long-range dispersion forces. ABINIT's PAW files are the JTH set, which was made with PBE."}, "values": {"volume_Å3_per_atom": 16.85, "density_g_per_cm3": 12.18, "formation_energy_eV_per_atom": -0.885, "band_gap_eV": 0.0, "magnetic_order": "none"}, "structure": {"cell": {"a": 4.069}, "sites": [["Lu", "1a", 0, 0, 0], ["Pd", "3c", 0, 0.5, 0.5]], "relaxed_in": "r²SCAN", "starting_structure": "a measured one from the Crystallography Open Database", "before_relaxation": {"space_group": "Pm-3m", "cell": {"a": 4.029}, "sites": [["Lu", "1a", 0, 0, 0], ["Pd", "3c", 0, 0.5, 0.5]]}}, "measured": ["Measured at an unlisted temperature: a = 4.029 Å (Erdmann and Keller, Journal of Solid State Chemistry 7, 40, 1973; COD 1523562). The relaxed volume is 3.0% larger."], "notes_on_the_results": {"notes": ["Relaxed LuPd₃: space group Pm-3m, 4 atoms in the primitive cell, 16.85 Å³ per atom, 12.18 g/cm³", "Neighbours: Lu has 12 Pd at 2.88 Å [cuboctahedron]. Pd has 4 Lu at 2.88 Å and 8 Pd at 2.88 Å [cuboctahedron].", "Formation energy: −0.885 eV per atom, from hcp Lu (space group P6_3/mmc) and fcc Pd (space group Fm-3m, ferromagnetic in r²SCAN, unlike the real metal; the moments lower it by about 10 meV per atom).", "Magnetism: no moments. No lower state came from starting with parallel spins.", "Band gap (r²SCAN): none, so it is a metal. The density of states at the Fermi level, averaged over about 0.1 eV, is 0.45 per eV per atom."]}, "run_times": {"this_calculation": ["ABINIT, r²SCAN single point, 3 runs (4 atoms, light settings): from 60 s (500 k-points) to 2.1 min (500 k-points, spin-polarised) on 16 vCPUs, summing to 4.8 min.", "The learned potential PET-OMat, finite-difference Hessian to precondition DFT's relaxation, 2 runs (4 atoms): 8 to 10 s each on 4 vCPUs (AMD EPYC).", "ABINIT, r²SCAN relaxation, 2 runs (4 atoms, 2 steps): 94 s (500 k-points) and 3.2 min (13×13×13 k-mesh) on 16 vCPUs (Intel Xeon).", "ABINIT, r²SCAN single point with band energies (4 atoms, 686 k-points, bands at 78 k-points): 2.0 min on 16 vCPUs (Intel Xeon).", "Together these used 3.1 vCPU-hours."]}}